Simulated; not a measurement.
{"formula": "CoMnTe", "space_group": "F-43m", "property": "plasma frequency and Fermi velocity", "method": {"name": "r²SCAN", "program": "The DFT code and BoltzTraP2 26.3.1", "known_error": "In our tests on 28 metals, its plasma frequencies missed the measured ones by 13% in the median and were mostly too high, most of all in the magnets Fe and FeSn, at 1.7 and 2.6 times the measured."}, "notes": ["BoltzTraP2 interpolated the bands from 145 irreducible k-points. The sums over the Fermi surface are at 300 K, without spin–orbit coupling. The plasma frequency is Drude's, unscreened. All electrons are taken to have one mean free path λ, which isn't calculated. Correlations that make electrons heavier are left out.", "These are the figures of the magnetic order that is given, and can change much with that order.", "The remaining notes are on the crystal's structure and ground state.", "r²SCAN can give a metal moments that are too large, or that the real one lacks, and can choose the wrong order.", "r²SCAN's large moments on Mn made several metals' volumes over 5% too large in our tests.", "r²SCAN puts the magnetic metals Cr, Fe and Co too low in energy beside many of their compounds, so this crystal's energy above the hull may be too high."], "values": {"plasma_frequency_eV": 3.88, "rms_fermi_velocity_1e5_m_per_s": 4.8, "resistivity_times_mean_free_path_1e-16_ohm_m2": 15.7, "spin_polarisation_of_current_percent": 100}, "structure": {"cell": {"a": 5.845}, "sites": [["Co", "4a", 0, 0, 0], ["Mn", "4c", 0.25, 0.25, 0.25], ["Te", "4d", 0.75, 0.75, 0.75]], "relaxed_in": "r²SCAN", "starting_structure": "a calculated one from the Materials Project"}, "ground_state": {"method": "r²SCAN", "program": "dft", "energy_above_hull_meV_per_atom": 257, "magnetic_order": "ferromagnetic"}, "notes_on_the_results": {"notes": ["The mean plasma frequency is 3.88 eV for the majority spin and 0.01 eV for the minority spin, which add in squares. In these sums the two spins have 0.42 and 0.00 states per eV and atom. With one relaxation time, the current's spin polarisation is 100%, in favour of the majority spin."]}, "run_times": {"this_property": ["r²SCAN single point with band energies, 3 runs (3 atoms, 16×16×16 k-mesh, spin-polarised): from 23 s (bands at 56 k-points) to 30 s (bands at 320 k-points) on 4 vCPUs (AMD EPYC), summing to 78 s.", "BoltzTraP2, band interpolation and Boltzmann transport, 2 runs (3 atoms, 6 bands): 8 s (56 irreducible k-points) and 8 s (145 irreducible k-points) on 4 vCPUs (AMD EPYC).", "Together these used 6.3 vCPU-minutes."]}}